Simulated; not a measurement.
{"formula": "Na2ZnRhF7", "space_group": "Imma", "property": "refractive index and optical absorption", "method": {"name": "r²SCAN by independent particles, moved to HSE06's gap, without excitons, local fields, phonons or spin–orbit coupling", "program": "dft", "known_error": "In our tests on 54 crystals with direct gaps over 1.2 eV, it missed the refractive index measured below the gap by 3% on average, while Abbe numbers were about a quarter too high, and absorption near the edge was often only half the measured."}, "notes": ["If this gap lies between the filled and the empty d levels of Rh, excitations within that shell can absorb light far below it.", "The onsets share the error of HSE06's gap. In our tests on 13 compounds of Ru, Rh or Os without moments, to which it gave under 2.3 eV, HSE06's gap was always wider than the measured one, by 0.35 eV on average.", "Coordinates of k are in the reciprocal axes of the conventional cell.", "The remaining notes are on the crystal's structure and ground state.", "In our tests on compounds of Rh, Ir, Pd, Pt or Au with oxygen or a halogen, the gap in r²SCAN was typically 30 to 50% narrower than HSE06's, which may itself be too wide."], "caution": "Some of these results are doubtful; see the notes after them.", "values": {"refractive_index_at_long_wavelengths": 1.53, "electronic_permittivity": 2.35, "refractive_index_at_589_nm": 1.55, "refractive_index_at_589_nm_by_polarisation": {"along a": 1.57, "along b": 1.55, "along c": 1.53}, "birefringence_at_long_wavelengths": 0.037, "birefringence_at_589_nm": 0.042, "abbe_number": 49, "onset_of_direct_absorption_at_1_per_μm_eV": 4.76, "onset_above_band_gap_eV": 0.36, "onset_of_direct_absorption_at_10_per_μm_eV": 5.97, "direct_absorption_at_589_nm_per_μm": 0, "efficiency_of_an_ideal_solar_cell_0.5_μm_thick_by_direct_absorption_percent": 0.0}, "structure": {"cell": {"a": 7.254, "b": 10.374, "c": 7.426}, "sites": [["Na", "4a", 0, 0, 0], ["Na", "4c", 0.25, 0.25, 0.25], ["Zn", "4d", 0.25, 0.25, 0.75], ["Rh", "4b", 0, 0, 0.5], ["F", "4e", 0, 0.25, 0.8449], ["F", "8h", 0, 0.095, 0.2662], ["F", "16j", 0.2084, 0.1168, 0.5549]], "relaxed_in": "r²SCAN", "starting_structure": "a calculated one from the Open Quantum Materials Database"}, "ground_state": {"method": "r²SCAN", "program": "dft", "energy_above_hull_meV_per_atom": 0, "magnetic_order": "none"}, "notes_on_the_results": {"notes": ["Every transition is moved up by 1.90 eV, which makes the least direct gap 4.46 eV, as in HSE06. The band gap in HSE06 is 4.40 eV, and without phonons nothing is absorbed between the two.", "The transition across r²SCAN's least direct gap, at the zone-boundary point k = (0.5, 0, 0.5), is forbidden or nearly so: its Kane energy 2|p|²/m is under 0.01 eV. No transition at that point up to 3.0 eV higher has a mean Kane energy of 1 eV.", "The polarisations' onsets lie close together: their spread, from where one reaches 1 per μm to where all do, is 0.08 eV.", "Up to 11 eV, the mean ε₂, smoothed by 0.1 eV, has peaks of 0.17 at 4.9 eV, 0.99 at 6.1 eV, 1.0 at 6.9 eV and 3.5 at 8.7 eV.", "Spin–orbit coupling, which is left out, narrows the band gap by 0.06 eV, and may move the onsets by as much."]}, "run_times": {"this_property": ["HSE06 single point with band energies (22 atoms, 45 k-points, bands at 5 k-points): 55 s on 16 vCPUs (Intel Xeon).", "r²SCAN single point with independent-particle optics (22 atoms, 4×4×4 k-mesh, 169 bands, k·p interpolation between the k-points): 90 s on 4 vCPUs (Intel Xeon).", "r²SCAN single point with independent-particle optics (22 atoms, 4×4×4 k-mesh, 1 k-point for the optics, 44 empty bands): 27 s on 4 vCPUs (Intel Xeon).", "Together these used 22 vCPU-minutes."]}}